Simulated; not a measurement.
{"formula": "Bi6ZnO7(PO4)2", "space_group": "C2", "property": "point defect", "of": {"defect": "Li on Zn's site"}, "method": {"name": "r²SCAN supercell at one k-point, searched from several starting structures in PBEsol, corrected for its size, and set against HSE06's band edges", "program": "VASP 6.6.1, with our DFT code for the band edges and the permittivity, and pydefect 0.10.1 for the correction", "known_error": "Twenty-four acceptors' levels were 0.26 eV from measured ones on average, and mostly too deep; formation energies were 0.5 eV off for Schottky and Frenkel pairs, nearly all in halides, and a like calculation of neutral oxygen vacancies was 0.8 eV off."}, "notes": ["Charges from +3 to −1 were calculated, in a supercell of 144 atoms whose images lie 11.2 Å apart. There, at one mean-value k-point, away from Γ, VASP relaxed 19 defect structures with PBEsol, and then, with r²SCAN, the best at each charge that the defect held. A relaxation stops, often at its first step in the second functional, once it is predicted to gain under 4 meV more in the first or 8 meV in the second, and that gain is counted. One that runs out of steps may have up to 50 meV left. The size correction (after Kumagai and Oba) uses a static permittivity of 20 to 38 by axis.", "Only the nearest neighbours are listed, so longer bonds may be left out. In such a compound of Bi, HSE06's gap may be too wide as well as too narrow, and the levels' depths err with it. The edges' error also passes into the formation energies of charged states, and of those with a shallow or localised carrier.", "The remaining notes are on the crystal's structure and ground state.", "With spin–orbit coupling a gap in r²SCAN is usually too narrow, so it needn't be nearer the real one than the gap without."], "caution": "Some of these results are doubtful; see the notes after them.", "values": {"host_band_gap_eV": 4.06, "stable_charges": null, "transition_levels": [{"charges": "+2/+1", "above_valence_band_eV": null, "below_conduction_band_eV": null}, {"charges": "+1/-1", "above_valence_band_eV": null, "below_conduction_band_eV": null}], "formation_energy_with_fermi_level_at_valence_band_top_eV": {"+2": -0.61, "+1": null, "-1": 2.11}, "formation_energy_with_fermi_level_in_mid_gap_eV": 0.08, "growth_for_these_energies": {"favours_the_defect": "most", "chemical_potentials_from_elements_at_0_K_eV": {"Li": -3.25, "Zn": -2.56}, "in_equilibrium_with": ["O₂ gas at 1000 K and 1 bar", "solid Bi₃O₃(PO₄) (structure by analogy)", "solid Li₃PO₄ from the Materials Project", "solid Bi₁₅O₂₁(PO₄) from the Materials Project"]}, "unpaired_electrons": {"+2": 1, "+1": 0, "-1": 0}}, "structure": {"cell": {"a": 15.232, "b": 5.456, "c": 17.123, "beta": 104.6}, "sites": [["Bi", "4c", 0.0219, 0, 0.4039], ["Bi", "4c", 0.0278, 0.543, 0.7444], ["Bi", "4c", 0.0709, 1.0072, 0.924], ["Bi", "4c", 0.0958, 0.5032, 0.0881], ["Bi", "4c", 0.1429, 0.0201, 0.244], ["Bi", "4c", 0.2083, 0.4855, 0.3904], ["Zn", "4c", 0.1893, 0.9761, 0.77], ["P", "4c", 0.1389, 0.4371, 0.5754], ["P", "4c", 0.2163, 0.4667, 0.8979], ["O", "2a", 0, 0.26, 0], ["O", "2a", 0, 0.7502, 0], ["O", "4c", 0.0229, 0.7373, 0.1612], ["O", "4c", 0.0327, 0.2333, 0.1595], ["O", "4c", 0.0516, 0.3837, 0.6044], ["O", "4c", 0.0688, 0.911, 0.7099], ["O", "4c", 0.0924, 0.7201, 0.3375], ["O", "4c", 0.0944, 0.2102, 0.3365], ["O", "4c", 0.1409, 0.2719, 0.5026], ["O", "4c", 0.1438, 0.7087, 0.5553], ["O", "4c", 0.1754, 0.6945, 0.8462], ["O", "4c", 0.176, 0.4502, 0.9706], ["O", "4c", 0.1808, 0.2386, 0.8438], ["O", "4c", 0.1795, -0.0239, 0.0835], ["O", "4c", 0.2063, 0.4034, 0.2646], ["O", "4c", 0.2222, 0.3598, 0.6449]], "relaxed_in": "r²SCAN", "starting_structure": "a calculated one from the Materials Project"}, "ground_state": {"method": "r²SCAN", "program": "our DFT code", "energy_above_hull_meV_per_atom": 0, "magnetic_order": "none"}, "notes_on_the_results": {"notes": ["Aligned by the mean electrostatic potential, HSE06's valence-band top lies 0.60 eV below r²SCAN's, and its conduction-band bottom 0.22 eV above r²SCAN's, whose gap is 3.24 eV with the supercell's settings. These values leave out spin–orbit coupling, which narrows the ground state's gap by 0.39 eV. Unless it is said below, a deep level stays put while those edges move, so its depth changes by that edge's shift.", "At a charge of −1, it has 4 O at 1.88 to 1.98 Å, where Zn had 4 O at 1.87 to 2.06 Å, and 3 O atoms have moved 0.9 Å off their sites. At a charge of +2, with one unpaired electron and 80% of the atoms' spin on two O, it has 5 O at 1.84 to 2.04 Å, where Zn had 4 O at 1.87 to 2.06 Å, and lies 0.3 Å off the site, and one O atom has moved 2.4 Å towards the defect's site, and two O have formed a bond of 1.36 Å.", "At a charge of +1 it or the atoms near it can rearrange, but the best such structure that was found misses being stable by 0.12 eV where it comes nearest: it has 4 O at 1.87 to 1.97 Å, where Zn had 4 O at 1.87 to 2.06 Å, and lies 0.3 Å off the site, and 4 O atoms have moved 1.0 to 1.3 Å off their sites, and two O have formed a bond of 1.50 Å.", "The following capture's numbers are only for information, and aren't settled, since one of its two states is never stable. At a charge of 0 the defect can capture an electron from the conduction-band bottom, which frees 3.32 eV. The atoms then move, by 6.2 amu^½ Å in mass-weighted distance, and give 1.31 eV to phonons, so the emission peaks at 2.01 eV. Of that relaxation, 0.26 eV is the correction for the cell's size, mostly for the ions' polarisation beyond it. The motion and its forces are only those within the cell. By the forces that set off that motion, the phonons' mean energy is 45 meV, and so the Huang–Rhys factor is 29. That makes the band 0.57 eV wide at half its height in the cold, and 0.68 eV at 300 K. The two states' parabolas cross 0.78 eV up, which is the classical barrier to capture without light. Any error in HSE06's gap passes into these energies. This capture is at the level (0/−1), 0.74 eV above the valence-band top and 3.32 eV below the conduction-band bottom. That isn't among the levels above, since the state at a charge of 0 misses being stable by 0.17 eV where it comes nearest. In that state the hole traps itself. 75% of its orbital is on one O, with 14% on another O nearby. The first O's bond to Li, of 1.88 Å, lengthens by 0.05 Å, and its 2 bonds to Bi, of 2.09 to 2.17 Å, lengthen by between 0.10 and 0.23 Å. Farther out, one O at 3.20 Å moves most, by 0.53 Å inwards.", "These further numbers aren't settled. A state at a charge of +3 isn't counted, since this method can't put a further, loosely held hole on the same footing as the trapped first one. If it is counted, then by r²SCAN's own states, at +3, +2, +1 and −1, without the trapped one, (+3/+2) lies 0.74 eV above the valence-band top.", "The closed shell at a charge of +1 came out unstable beside a stable open one, from whose structure it wasn't started. So a lower form or spin of it may have been missed, and its energy and levels aren't settled.", "These numbers aren't settled, and are only for information. The charges that came out stable are +2 and −1. With the Fermi level at the valence-band top, the formation energy came out at 0.42 eV at a charge of +1. Counted from the valence-band top, the runs put the level (+2/−1) at 0.91 eV.", "With the Fermi level at the valence-band top, the formation energy is 1.37 eV at a charge of 0. By these runs that charge is never stable.", "O₂ is taken as no richer than at 1000 K and 1 bar, and all else is at 0 K. With the Fermi level less than 0.31 eV above the valence-band top, or less than 1.95 eV below the conduction-band bottom, its energy is below zero, so it would form until it had pushed the Fermi level back.", "The remaining notes are on the crystal's structure and ground state.", "The ground state's band edges weren't searched for again with spin–orbit coupling, so its gap with that may be too wide.", "Without spin–orbit coupling, a wide gap in r²SCAN of an oxide of Bi is typically within about 10% of the measured edge of absorption."]}, "run_times": {"this_property": ["Our DFT code, r²SCAN single point, 2 runs (48 atoms): 20 s (25 k-points) and 49 s (80 k-points) on 16 vCPUs (AMD EPYC).", "Our DFT code, HSE06 single point with band energies (48 atoms, 12 k-points, bands at 5 k-points): 7.1 min on 32 vCPUs (AMD EPYC).", "Our DFT code, r²SCAN single point with band energies (48 atoms, 36 k-points, bands at 4 k-points): 28 s on 16 vCPUs (AMD EPYC).", "Our DFT code, r²SCAN DFPT Γ-point phonons, permittivity and Born charges with their ground state (48 atoms, 25 k-points, further k-points of its own for the field's response): 9.5 min on 16 vCPUs (AMD EPYC).", "pydefect, finite-size charge corrections, 30 runs: 3 to 7 s each on 4 vCPUs (AMD EPYC), summing to 1.7 min.", "Its runs, timed or not, include those on the perfect crystal, and any on an element, but not those behind its hull of competing phases."]}}